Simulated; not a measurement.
{"material": "amorphous Si₆₅La₃₀Al₅ oxynitride with 19% N", "nominal_atomic_percent": {"Al": 1.88, "La": 11.25, "N": 11.88, "O": 50.62, "Si": 24.38}, "how_its_cells_were_made": "The learned potential PET-MAD-S 1.6 cooled 6 melts of about 100 atoms (starting temperature 3700 to 4100 K) at 82 to 90 K/ps, with its pressure corrected to DFT's, to 45% of their starting temperature, and then to 300 K in a few ps. VASP, in r²SCAN+rVV10 without spin, then relaxed each glass's atoms and volume at 0 K. Springs kept the hot anions from pairing. So fast a quench leaves more disorder than a real glass has, and the composition may really crystallise or unmix.", "cell": "Number 2 of 6. One cell's values scatter about the glass's.", "atoms_in_the_cell": {"Al": 2, "La": 10, "N": 12, "O": 50, "Si": 25}, "structure": {"method": "A learned potential's quench, last relaxed in r²SCAN+rVV10 by our DFT code.", "cubic_cell_side_angstrom": 11.049, "positions_angstrom": {"Al": [[2.39, 6.99, 9.92], [6.1, 3.57, 7.01]], "La": [[7.8, 3.36, 2.09], [3.47, 4.05, 5.83], [5.56, 5.73, 9.36], [11.01, 9.8, 8.13], [3.86, 10.21, 9.27], [0.2, 6.52, 5.72], [9.87, 0.96, 5.25], [3.45, 9.4, 5.16], [6.74, 6.66, 5.07], [9.09, 10.46, 1.49]], "N": [[4.65, 3.97, 8.11], [6.05, 10.02, 8.23], [6.34, 10.91, 5.35], [7.84, 8.8, 6.53], [2.11, 4.54, 1.52], [6.42, 1.72, 0.9], [7.77, 8.02, 9.36], [9.63, 1.82, 1.08], [6.11, 10.44, 2.39], [8.4, 9.84, 3.9], [8.37, 0.38, 7.36], [11.02, 3.88, 10.69]], "O": [[8.35, 8.39, 0.94], [1.78, 4.52, 4.34], [0.74, 0.85, 6.62], [3.87, 9.48, 1.16], [9.65, 4.78, 5.93], [4.46, 1.68, 9.74], [10.87, 0.76, 3.11], [5.7, 7.76, 1.85], [1.96, 8.65, 10.25], [9.53, 1.84, 9.4], [0.96, 6.13, 9.65], [3.63, 7.24, 8.67], [5.9, 9.41, 10.8], [0.35, 6.1, 2.91], [5.55, 2.24, 6.06], [1.93, 8.36, 7.04], [1.29, 2.11, 1.11], [3.93, 0.95, 1.51], [6.89, 1.9, 9.24], [5.7, 4.81, 5.78], [5.77, 8.61, 4.31], [10.93, 3.45, 2.83], [7.84, 2.07, 4.42], [10.34, 9.7, 5.78], [9.91, 4.91, 8.52], [10.63, 9.73, 10.65], [2.78, 10.56, 3.38], [7.85, 6.2, 7.41], [10.03, 7.67, 7.74], [3.34, 11.01, 6.92], [4.87, 5.33, 1.89], [5.49, 1.77, 3.49], [3.57, 6.23, 10.95], [1.78, 0.16, 8.9], [9.62, 6.37, 10.67], [2.25, 5.73, 6.9], [8.07, 10.74, 9.99], [7.74, 3.68, 7.52], [1.46, 8.04, 4.25], [9.23, 7.36, 4.84], [4.25, 7.31, 6.12], [8.37, 3.77, 10.99], [0.68, 8.37, 1.61], [1.69, 10.65, 0.87], [5.59, 3.89, 10.63], [2.64, 3.49, 10.12], [2.82, 6.95, 2.33], [2.66, 2.39, 7.73], [7.01, 6.26, 0.26], [7.21, 5.68, 2.85]], "Si": [[3.02, 7.14, 7.14], [6.7, 9.89, 3.98], [9.64, 2.81, 10.74], [0.96, 9.32, 0.3], [1.05, 4.61, 2.92], [6.37, 1.52, 4.88], [11.0, 1.96, 2.05], [5.91, 2.33, 10.47], [5.47, 9.25, 1.34], [8.85, 4.8, 7.3], [8.42, 7.72, 7.77], [6.98, 9.56, 9.56], [2.1, 0.87, 7.46], [8.31, 7.28, 10.87], [5.47, 1.0, 2.05], [10.64, 5.35, 9.89], [2.99, 10.72, 1.83], [6.23, 6.26, 1.73], [8.21, 1.02, 8.91], [3.65, 2.93, 8.97], [7.07, 10.37, 6.89], [9.04, 8.92, 5.18], [3.35, 5.71, 1.42], [1.54, 3.49, 0.26], [1.32, 7.44, 2.79]]}}, "density": {"method": "The volume that VASP's r²SCAN+rVV10 gave after the learned potential's quench.", "known_error": "It was 4% from the measured density (root mean square) in 45 oxide glasses and dense films.", "g_per_cm3": 3.83}, "thermal_conductivity": {"method": "Calculated by the harmonic theory of Allen and Feldman, in r²SCAN+rVV10 without spin, by our plane-wave PAW DFT code. That relaxed the cell's atoms again at its volume, to 0.003 eV/Å, and found its force constants by perturbation theory, at 500 eV and Γ. They were interpolated to 4×4×4 wavevectors, with the long-ranged forces of the Born charges. A mode's diffusivity sums its couplings to the others by the heat flux, and we gave that sum's delta function a Gaussian's standard deviation of 1.4 meV, which is four spacings of the lower half of the modes. The modes have Bose–Einstein statistics, and the structure is frozen at every temperature. Anharmonicity, the long free paths of sound waves, any electrons' heat and a film's interfaces are left out.", "known_error": "It usually reads low, and it failed its check on films. For about 55 bulk oxide glasses at room temperature, it gave a median 0.8 of the measured value, and 0.65 to 1.1 for eight in ten. About a quarter of those were measured as diffusivities, which we multiplied by our own heat capacities. For 19 oxide and nitride films the median was 0.8 too, but that range was 0.5 to 1.6, and it predicted the changes between one laboratory's films no better than assuming none. In–Zn and In–Ga–Zn oxides read 0.45 to 0.75, and no oxide of Hf or Zr could be checked. Other temperatures are nearly unchecked, and the cold values can be much lower still, as Si₃N₄'s was at 100 K.", "cautions": ["Some of these results are doubtful; see the notes after them."], "at_300_k_w_per_m_k": 0.687, "along_x_y_and_z_at_300_k_w_per_m_k": [0.691, 0.673, 0.697], "by_temperature_w_per_m_k": {"100 K": 0.342, "150 K": 0.473, "200 K": 0.567, "250 K": 0.635, "300 K": 0.687, "400 K": 0.758, "500 K": 0.801, "600 K": 0.83}, "notes_on_the_results": {"cautions": ["In this cell, some interpolated modes away from Γ are imaginary, and are left out."]}}, "dielectric_response": {"method": "Perturbation theory in r²SCAN+rVV10 by our DFT code, on a shifted 2×2×2 mesh, with the ions' part from the harmonic modes at Γ. One soft mode can dominate that part in a cell.", "known_error": "These weren't themselves checked against measurements. In 356 oxide cells both constants were a median 2% above those of a method in VASP, whose static constant erred by about 25% against measured oxides. That one was 1.6 to 1.8 times too high for five of nine films with much La or Zr, and only 0.4 to 0.6 of the four highest measured constants, those of Nb₂O₅, SrTa₂O₆, LaLuO₃ and a bismuth borate.", "electronic_dielectric_constant": 3.14, "static_dielectric_constant": 12.9, "mean_born_charges_e": {"Al": 2.66, "La": 3.96, "N": -2.3, "O": -1.94, "Si": 3.18}}, "run_times": ["r²SCAN+rVV10 relaxation, perturbation theory with a field and Allen–Feldman sums in our DFT code (99 atoms): 438 s on 16 vCPUs (AMD EPYC)."]}